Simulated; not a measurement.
{"formula": "EuLu2O4", "space_group": "Pnma", "property": "orbital make-up of the electronic states", "method": {"name": "r²SCAN, with Löwdin's projections of the states", "program": "our DFT code", "known_error": "In our tests on 61 crystals, our DFT code and VASP agreed within 0.05 eV on a centre and 1 point on a share nine times in ten, but another choice of orbitals often changes a share by 10 to 60% of itself, and typically moves a centre by 0.1 eV, or by 0.3 for an early metal's d and 0.7 for a metal's p."}, "notes": ["Our DFT code projects the states on free atoms' orbitals, made orthogonal by Löwdin's method, and our own script averages over energy, so counts and shares are approximate.", "A shell's centre is the mean energy of the middle 80% of its filled states, over all its element's atoms, and its marks are the means around their 10% and 90% points. Its count includes its share of the bonds, so a formally empty shell has one too.", "What a shell has below the lowest energy that is counted, as in the 2s bands of N, O and F, is left out, so its count can be short.", "Energies are from the valence-band top, and states are counted down to −12 eV. A shell may have gaps between its marks, so its centre is a mean and needn't be a level. Weight in a distant band can pull a mark far out, and the centre too.", "The shares of the highest filled and the lowest empty state are means over any states that are degenerate with them. Those within 0.3 eV can differ, since a flatter band nearby can outweigh that state.", "The rest of the states lies in shells that aren't named, such as most elements' outer s, or in no orbital, as between the atoms. Most metals' empty p shells aren't projected on, so their neighbours' counts and shares take in part of that weight.", "The d shells of Eu and Lu are wide enough to take in part of the neighbours' states, so their weight in the filled states can be too high.", "r²SCAN puts Lu's filled 4f levels too high, so their centre is too shallow.", "These states are calculated without spin–orbit coupling, which would split Eu 4f and Lu 4f.", "The remaining notes are on the crystal's structure and ground state.", "r²SCAN can make the volume of a compound of divalent Eu 5% too small.", "r²SCAN puts europium's filled 4f states too high, so the real gap may be much wider than r²SCAN's.", "r²SCAN can choose the wrong magnetic order, or give one to a crystal that really has none."], "caution": "The crystal's structure or ground state is in some doubt; see the notes after the results.", "structure": {"cell": {"a": 9.891, "b": 3.322, "c": 11.713}, "sites": [["Eu", "4c", 0.2468, 0.25, 0.151], ["Lu", "4c", 0.0749, 0.25, 0.3882], ["Lu", "4c", 0.0784, 0.25, 0.8908], ["O", "4c", 0.077, 0.25, 0.5768], ["O", "4c", 0.2899, 0.25, 0.8285], ["O", "4c", 0.3756, 0.25, 0.5209], ["O", "4c", 0.4824, 0.25, 0.2832]], "relaxed_in": "r²SCAN", "starting_structure": "a calculated one from the Materials Project"}, "values": {"filled_shells": {"Eu 5d": {"electrons_per_atom": 0.9, "centre_eV": -5.59, "lower_mark_eV": -6.9, "upper_mark_eV": -2.9}, "Eu 4f": {"electrons_per_atom": 6.9, "centre_eV": -0.17, "lower_mark_eV": -0.3, "upper_mark_eV": -0.1}, "Lu 5d": {"electrons_per_atom": 1.2, "centre_eV": -5.95, "lower_mark_eV": -7.0, "upper_mark_eV": -4.5}, "Lu 4f": {"electrons_per_atom": 14.0, "centre_eV": -5.1, "lower_mark_eV": -5.7, "upper_mark_eV": -4.5}, "O 2p": {"electrons_per_atom": 4.9, "centre_eV": -5.43, "lower_mark_eV": -6.7, "upper_mark_eV": -4.0}}, "shares_within_0.3_eV_of_the_valence_band_top_percent": {"Eu 4f": 97, "Eu 5d": 1, "O 2p": 1, "Lu 5d": 1}, "shares_within_0.3_eV_of_the_conduction_band_bottom_percent": {"Eu 5d": 45, "Lu 5d": 27, "Eu 4f": 16, "O 2p": 7, "the rest": 3}, "shares_of_the_highest_filled_state_percent": {"Eu 4f": 99, "O 2p": 1}, "shares_of_the_lowest_empty_state_percent": {"Eu 5d": 41, "Lu 5d": 27, "Eu 4f": 22, "O 2p": 6, "the rest": 4}}, "ground_state": {"method": "r²SCAN", "program": "our DFT code", "energy_above_hull_meV_per_atom": 0, "magnetic_order": "antiferromagnetic", "kind_of_order_is_decided_in_this_method": false}, "notes_on_the_results": {"notes": ["The remaining notes are on the crystal's structure and ground state.", "The magnetic order is undecided, since the lowest states are too close to rank with confidence.", "The gap depends on the order: in r²SCAN and on the same k-points, another state, with a net moment of 7.0 μB per formula unit, has a gap that is 0.11 eV narrower."]}, "run_times": {"this_property": ["Our DFT code, r²SCAN single point with density of states (28 atoms, 81 k-points, 510-point k-mesh for the density of states, spin-polarised): 7.7 min on 16 vCPUs (AMD EPYC)."]}}